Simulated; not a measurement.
{"formula": "CsAgB2Cl8", "space_group": "P-3", "property": "electric field gradients and quadrupole couplings", "method": {"name": "r²SCAN+rVV10", "program": "dft", "known_error": "In our tests on 74 crystals, 83 quadrupole couplings of various elements lay typically 10% from the measured ones, and within 25% four times in five, though small ones can be far off."}, "notes": ["The gradients are for atoms at rest. Vzz is the tensor's principal value of largest size. A coupling is the size of eQVzz/h, for the isotope's tabulated quadrupole moment Q (Stone, IAEA, INDC(NDS)-0833, 2021). A site's number counts its element's sites in the structure's order.", "The remaining notes are on the crystal's structure and ground state.", "r²SCAN+rVV10 puts Cu's and Ag's filled d levels too high, so such a compound's gap is typically 1 to 2 eV too narrow, and can close."], "structure": {"cell": {"a": 6.061, "c": 8.968}, "sites": [["Cs", "1a", 0, 0, 0], ["Ag", "1b", 0, 0, 0.5], ["B", "2d", "1/3", "2/3", 0.2527], ["Cl", "2d", "1/3", "2/3", 0.0457], ["Cl", "6g", 0.0328, 0.3853, 0.3195]], "relaxed_in": "r²SCAN+rVV10", "starting_structure": "a calculated one from the Alexandria database"}, "values": {"sites": {"Cs": {"Vzz_1e21_V_per_m2": 3.48, "asymmetry": 0.0, "isotope": "133Cs", "quadrupole_coupling_size_MHz": 0.289, "highest_NQR_line_MHz": 0.062}, "Ag": {"Vzz_1e21_V_per_m2": -0.48, "asymmetry": 0.0}, "B": {"Vzz_1e21_V_per_m2": -0.066, "asymmetry": 0.0, "isotope": "11B", "quadrupole_coupling_size_MHz": 0.064, "highest_NQR_line_MHz": 0.032}, "Cl1": {"Vzz_1e21_V_per_m2": 21.9, "asymmetry": 0.0, "Vzz_axis": "along c (towards a neighbouring B)", "isotope": "35Cl", "quadrupole_coupling_size_MHz": 43.2, "highest_NQR_line_MHz": 21.6}, "Cl2": {"Vzz_1e21_V_per_m2": 21.6, "asymmetry": 0.18, "Vzz_axis": "towards a neighbouring B", "isotope": "35Cl", "quadrupole_coupling_size_MHz": 42.7, "highest_NQR_line_MHz": 21.5}}}, "ground_state": {"method": "r²SCAN+rVV10", "program": "dft", "energy_above_hull_meV_per_atom": 12, "magnetic_order": "none"}, "notes_on_the_results": {"notes": ["By Löwdin's projections, Cl1's p orbital along the axis of Vzz holds 1.47 electrons, and the two across it 1.87 each on average; Cl2's p orbital along the axis of Vzz holds 1.49 electrons, and the two across it 1.90 each on average. These counts move charge from anions to cations, so they compare only between sites with like neighbours, and to about 0.03 electron. In our tests such counts followed large changes of a gradient, but not always those of about 10%."]}, "run_times": {"this_property": ["r²SCAN+rVV10 single point with electric field gradients (12 atoms, 144 k-points): 12 s on 4 vCPUs (Intel Xeon).", "r²SCAN+rVV10 single point (12 atoms, 144 k-points): 25 s on 4 vCPUs (Intel Xeon).", "Together these used 2.5 vCPU-minutes."]}}